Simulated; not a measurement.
{"formula": "NaTlPuBr6", "space_group": "P-31c", "property": "orbital make-up of the electronic states", "method": {"name": "r²SCAN+U (U = 1 eV on Pu), with Löwdin's projections of the states", "program": "dft", "known_error": "We haven't tested it with a U on an f shell, and without a U another choice of orbitals often changes a share by 10 to 60% of itself, and typically moves a centre by 0.1 eV, or by 0.3 for an early metal's d and 0.7 for a metal's p."}, "notes": ["The DFT code projects the states on free atoms' orbitals, made orthogonal by Löwdin's method, and our own script averages over energy, so counts and shares are approximate.", "A shell's centre is the mean energy of the middle 80% of its filled states, over all its element's atoms, and its marks are the means around their 10% and 90% points. Its count includes its share of the bonds, so a formally empty shell has one too.", "Energies are from the valence-band top, and states are counted down to −12 eV, or −17 for Tl 6s, Tl 6p, Pu 6d and Br 4p. A shell may have gaps between its marks, so its centre is a mean and needn't be a level. Weight in a distant band can pull a mark far out, and the centre too.", "The U lowers the filled states of the shell that it acts on and raises the empty ones, so these figures depend on its size.", "In reality the 5f states of Pu are much changed by spin–orbit coupling and by correlation, which are left out, so their figures are only a rough guide.", "The shares of the highest filled and the lowest empty state are means over any states that are degenerate with them. Those within 0.3 eV can differ, since a flatter band nearby can outweigh that state.", "The rest of the states lies in shells that aren't named, such as most elements' outer s, or in no orbital, as between the atoms. Most metals' empty p shells aren't projected on, so their neighbours' counts and shares take in part of that weight.", "The d shell of Pu is wide enough to take in part of the neighbours' states, so its weight in the filled states can be too high.", "These states are calculated without spin–orbit coupling, which would split Br 4p and Tl 6p.", "The remaining notes are on the crystal's structure and ground state.", "r²SCAN+U can choose the wrong magnetic order, or give one to a crystal that really has none."], "caution": "The crystal's structure or ground state is in some doubt; see the notes after the results.", "structure": {"cell": {"a": 7.378, "c": 14.237}, "sites": [["Na", "2c", "1/3", "2/3", 0.25], ["Tl", "2b", 0, 0, 0], ["Pu", "2d", "2/3", "1/3", 0.25], ["Br", "12i", 0.0207, 0.3761, 0.6343]], "relaxed_in": "r²SCAN+U (U = 1 eV on Pu)", "starting_structure": "a calculated one from the Alexandria database"}, "values": {"filled_shells": {"Tl 6s": {"electrons_per_atom": 2.0, "centre_eV": -3.43, "lower_mark_eV": -4.4, "upper_mark_eV": -0.5}, "Tl 6p": {"electrons_per_atom": 0.7, "centre_eV": null, "lower_mark_eV": null, "upper_mark_eV": -1.2}, "Pu 6d": {"electrons_per_atom": 2.3, "centre_eV": null, "lower_mark_eV": null, "upper_mark_eV": -1.7}, "Pu 5f": {"electrons_per_atom": 4.9, "centre_eV": -2.23, "lower_mark_eV": -2.8, "upper_mark_eV": -0.9}, "Br 4p": {"electrons_per_atom": 5.3, "centre_eV": -1.67, "lower_mark_eV": -2.8, "upper_mark_eV": -0.8}}, "shares_within_0.3_eV_of_the_valence_band_top_percent": {"Br 4p": 67, "Tl 6s": 21, "Pu 5f": 10, "Pu 6d": 1, "the rest": 2}, "shares_within_0.3_eV_of_the_conduction_band_bottom_percent": {"Pu 5f": 81, "Br 4p": 17, "the rest": 1}, "shares_of_the_highest_filled_state_percent": {"Br 4p": 63, "Tl 6s": 21, "Pu 5f": 15, "the rest": 1}, "shares_of_the_lowest_empty_state_percent": {"Pu 5f": 90, "Br 4p": 9, "the rest": 1}, "other_spins_edge_below_the_valence_band_top_eV": 0.12, "other_spins_edge_above_the_conduction_band_bottom_eV": 1.23, "top_and_bottom_have_opposite_spins": false}, "ground_state": {"method": "r²SCAN+U", "program": "dft", "energy_above_hull_meV_per_atom": 21, "magnetic_order": "ferromagnetic", "kind_of_order_is_decided_in_this_method": false}, "notes_on_the_results": {"notes": ["Part of Tl 6p lies far down, among the s bands, which pull its lower mark down to −13.8 eV, and can pull its centre too, which comes out at −4.02 eV, so neither is given as a value.", "Part of Pu 6d lies far down, among the s bands, which pull its lower mark down to −13.9 eV, and can pull its centre too, which comes out at −4.39 eV, so neither is given as a value.", "The remaining notes are on the crystal's structure and ground state.", "The ground state's moments on plutonium are the spins alone, without the orbital moments that spin–orbit coupling brings. The real moments on plutonium, and their order, may be quite different, or they may vanish.", "The magnetic order is undecided, since the lowest states are too close to rank with confidence. The spins lie 7.4 Å or more apart and hardly couple, so they would be paramagnetic at all but the lowest temperatures.", "The gap depends on the order: in r²SCAN+U and on the same k-points, another state, with opposed spins and no net moment, has a gap that is 0.07 eV wider.", "The electrons with a U may settle in several states, and this is the lowest that a search found in this cell."]}, "run_times": {"this_property": ["r²SCAN+U single point with density of states (18 atoms, 75 k-points, 324-point k-mesh for the density of states, spin-polarised): 45 s on 16 vCPUs (AMD EPYC)."]}}